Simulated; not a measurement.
{"formula": "CoI2", "space_group": "P-3m1", "property": "the paramagnet's gap, local moments and mass enhancement, from its d electrons' repulsion", "method": {"name": "DFT+DMFT, starting from the crystal as relaxed in r²SCAN+U+rVV10 (U = 2.3 eV on Co)", "program": "w2dynamics 1.1.5; Quantum ESPRESSO 7.5; TRIQS 4.0.2", "settings": {"double_counting": "following", "kelvin": 600, "anion_u": true}, "run_in": "PBEsol+DMFT at 600 K", "in_general": "Dynamical mean-field theory solves open d shells' density–density repulsion by quantum Monte Carlo, without magnetic order, spin–orbit coupling or correlations between atoms. It starts from DFT, with a fixed U lowering anions' p levels. U is from linear response (±0.5 eV), and J 70% of the atom's. Gaps are mostly within 1 eV of measurement (Fe₂O₃'s is nearly doubled), γ within about threefold. Some Mott insulators stay metallic. Its bands are r²SCAN's, or PBEsol's if that loop fails, lets a d count run away or loses a high spin. In our tests its gaps on r²SCAN's and PBEsol's bands differed by up to about 0.8 eV, either way. On r²SCAN's its γ was lower in 9 of 10 metals, typically by 15%, and so further below measurement in 8. On r²SCAN's bands over a third of the high-spin oxides of Mn, Fe and Co didn't settle, and so got no values. On PBEsol's, the fluoride MnF₂'s gap is 2 to 4 eV too narrow. Quantum ESPRESSO gives the bands and U. TRIQS gives the orbitals and lattice sums, and w2dynamics the Monte Carlo, which TRIQS repeats. Our own scripts run the loop, fit the self-energy, and derive gaps, masses and γ."}, "values": {"paramagnet's_state_by_DMFT_(insulator_semimetal_bad_metal_damped_metal_or_Fermi_liquid)": null, "paramagnet's_gap_by_DMFT_in_eV": null, "magnetic_ions'_share_of_the_states_at_the_poorer_edge_of_the_gap_by_DMFT_taken_as_0_if_there_is_no_gap_or_a_wide_band_sets_it_in_%": null, "mass_enhancement_by_DMFT": null, "electronic_heat_capacity_coefficient_γ_by_DMFT_per_formula_unit_in_mJ/(mol_K²)": null, "paramagnet's_largest_lasting_local_moment_along_one_axis_by_DMFT_in_μB": null, "largest_instantaneous_local_moment_along_one_axis_by_DMFT_in_μB": null}, "structure": {"cell": {"a": 4.039, "c": 6.642}, "sites": [["Co", "1a", 0, 0, 0], ["I", "2d", "1/3", "2/3", 0.2357]], "relaxed_in": "r²SCAN+U+rVV10 (U = 2.3 eV on Co)", "starting_structure": "a calculated one from the Materials Project"}, "notes_on_the_results": {"notes": ["DFT+DMFT of the paramagnet at 600 K, by w2dynamics and TRIQS on Quantum ESPRESSO's PBEsol bands without spin. The p levels are lowered by a fixed U, from linear response in other compounds: 3 eV on I. The d shells have U from linear response and J at 70% of the free atom's: 6.9 and 0.88 eV for Co. r²SCAN's bands were tried first, but the loop didn't settle in two runs. The same happens on PBEsol's. A first loop didn't settle, and this is a second with other random numbers.", "The loop did not settle: its occupations or self-energy were still changing after 48 iterations. The gap is wide, so that is a failure of the sampling, and no sign of a nearby Mott transition. The state and numbers below are only those of its last iterations, and don't count as results.", "The paramagnet is an insulator, with a gap of 2.9 eV, where the bands have none. In their nearest 0.5 eV, the main bodies of states are 58% Co d on the filled side and 82% Co d on the empty one. Most estimates of the gap, from different parts of the samples, lie between 2.5 and 3.0 eV.", "Co's d shell holds 7.03 electrons with its share of the bonds (7.85 in the bands), and that number fluctuates by ±0.27. Electrons in each orbital, lowest level first (x lies along a, and z at right angles to a and b): t₂g (dz²) 1.27; t₂g 1.19 × 2; eg 1.69 × 2.", "Co's moment is 2.95 μB at any instant, as a root mean square along one axis, and 2.94 μB of that lasts rather than being screened. Its d states peak at about −6.1, −2.0 and +2.6 eV from the middle of the gap. Peaks that lie over 1 eV away are rough, and may merge. A broad band may give none, though it holds many states. The gap is found from a self-energy that is continued from imaginary frequencies, so gaps that differ by under about 0.4 eV may differ only by noise."]}, "run_times": {"this_calculation": ["Quantum ESPRESSO, DFPT@PBEsol linear-response Hubbard U with its ground state (3 atoms, 1 perturbed atom, coarse k- and q-meshes): 25 s on 16 vCPUs (AMD EPYC)."]}}